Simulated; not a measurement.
{"formula": "Ba3Si2As4", "space_group": "C2/c", "property": "Seebeck coefficient against doping and temperature", "of": {"carriers": "electrons"}, "method": {"name": "Boltzmann equation at a constant relaxation time, on HSE06's bands with spin–orbit coupling, as our own script fitted them to its levels and r²SCAN's", "program": "The DFT code and BoltzTraP2 26.3.1", "known_error": "In our only tests with gaps over 1 eV in r²SCAN, on three oxides and TiCoSb, whose gaps reach 2.2 eV, it fell short of all 14 measured coefficients, typically by a third. Our checks add no k-points between the lines that a note describes, so a value can occasionally be off by several times what they show, above all where many bands cross near an edge, as in a supercell."}, "notes": ["Each mass is that of one parabolic band with as many electrons and the same conductivity or Seebeck coefficient.", "The values without an axis are for grains of all orientations side by side. In so low a symmetry the axes are the conductivity's principal ones, which are found anew at each doping and temperature.", "While one sign of carrier conducts, the coefficient depends on how the relaxation time changes with energy, and not on its length. The second set of values has scattering in proportion to the density of states, which in doped crystals missed measurements by more, nearly always falling short, and sometimes had the wrong sign.", "Doping only moves the Fermi level in the static crystal's bands, which is crude at 10²¹ per cm³. Phonon drag and polarons are left out, and whether the crystal can be so doped or so heated isn't calculated."], "caution": "The crystal's structure or ground state is in some doubt; see the notes after the results.", "values": {"net_doping_per_cm3": [1e+18, 1e+19, 1e+20, 1e+21], "seebeck_coefficient_microvolt_per_K": {"300 K": [-421, -230, -89, -35], "600 K": [-536, -342, -175, -62], "900 K": [-612, -416, -234, -84]}, "seebeck_coefficient_with_scattering_by_density_of_states_microvolt_per_K": {"300 K": [-371, -182, -31, -18], "600 K": [-455, -259, -83, -30], "900 K": [-515, -318, -135, -42]}, "seebeck_coefficient_by_axis_microvolt_per_K": {"best conducting": {"300 K": [-422, -231, -87, -41], "600 K": [-530, -335, -164, -70], "900 K": [-597, -401, -216, -93]}, "second": {"300 K": [-420, -229, -86, -22], "600 K": [-533, -338, -173, -45], "900 K": [-612, -417, -236, -67]}, "third": {"300 K": [-419, -230, -124, -48], "600 K": [-595, -402, -241, -78], "900 K": [-673, -480, -288, -98]}}, "conductivity_over_relaxation_time_1e18_per_ohm_m_s": {"300 K": [0.067, 0.67, 6.4, 46], "600 K": [0.063, 0.62, 5.9, 43], "900 K": [0.056, 0.55, 5.3, 40]}, "conductivity_over_relaxation_time_by_axis_1e18_per_ohm_m_s": {"best conducting": {"300 K": [0.1, 1.0, 9.8, 60], "600 K": [0.094, 0.94, 8.6, 57], "900 K": [0.08, 0.79, 7.3, 53]}, "second": {"300 K": [0.086, 0.86, 8.0, 54], "600 K": [0.078, 0.78, 7.2, 50], "900 K": [0.069, 0.69, 6.5, 46]}, "third": {"300 K": [0.014, 0.13, 1.3, 22], "600 K": [0.015, 0.15, 1.7, 21], "900 K": [0.019, 0.19, 1.9, 20]}}, "undoped_seebeck_coefficient_microvolt_per_K": {"600 K": -701, "900 K": -529}, "undoped_seebeck_coefficient_with_scattering_by_density_of_states_microvolt_per_K": {"600 K": -1091, "900 K": -731}, "undoped_seebeck_coefficient_by_axis_microvolt_per_K": {"best conducting": {"600 K": -937, "900 K": -674}, "second": {"600 K": -732, "900 K": -570}, "third": {"600 K": 158, "900 K": -49}}, "undoped_conductivity_over_relaxation_time_1e18_per_ohm_m_s": {"600 K": 2.6e-05, "900 K": 0.0034}, "undoped_conductivity_over_relaxation_time_by_axis_1e18_per_ohm_m_s": {"best conducting": {"600 K": 3.5e-05, "900 K": 0.0044}, "second": {"600 K": 3.2e-05, "900 K": 0.0041}, "third": {"600 K": 1.1e-05, "900 K": 0.0017}}, "undoped_carriers_of_each_sign_per_cm3": {"600 K": 330000000000000.0, "900 K": 5e+16}, "fermi_level_above_the_conduction_band_bottom_eV": {"300 K": [-0.06, 0.01, 0.13, 0.36], "600 K": [-0.18, -0.06, 0.09, 0.35], "900 K": [-0.34, -0.16, 0.04, 0.33]}, "conductivity_mass_in_electron_masses": {"300 K": [0.42, 0.42, 0.44, 0.62], "600 K": [0.45, 0.45, 0.48, 0.66], "900 K": [0.51, 0.51, 0.53, 0.71]}, "seebeck_mass_in_electron_masses": {"300 K": [0.57, 0.57, 0.68, 1.2], "600 K": [0.7, 0.71, 0.83, 1.1], "900 K": [0.84, 0.85, 0.92, 0.98]}, "highest_power_factor_over_relaxation_time_1e10_W_per_m_K2_s": {"300 K": 8.8, "600 K": 24, "900 K": 38}, "doping_at_that_power_factor_per_cm3": {"300 K": 4e+20, "600 K": 4e+20, "900 K": 4e+20}, "seebeck_coefficient_at_that_power_factor_microvolt_per_K": {"300 K": -61, "600 K": -110, "900 K": -143}, "with_a_coefficient_of_at_least_100_microvolt_per_K": {"highest_power_factor_over_relaxation_time_1e10_W_per_m_K2_s": {"300 K": 4.7}, "doping_at_that_power_factor_per_cm3": {"300 K": 7e+19}, "seebeck_coefficient_at_that_power_factor_microvolt_per_K": {"300 K": -102}}, "gap_of_these_bands_eV": 1.32}, "structure": {"cell": {"a": 9.566, "b": 17.481, "c": 7.718, "beta": 122.58}, "sites": [["Ba", "4e", 0, 0.0565, 0.25], ["Ba", "4e", 0, 0.5659, 0.25], ["Ba", "4e", 0, 0.8097, 0.25], ["Si", "8f", 0.148, 0.3186, 0.3435], ["As", "8f", 0.2394, 0.4276, 0.2545], ["As", "8f", 0.2455, 0.198, 0.2945]], "relaxed_in": "r²SCAN+rVV10", "starting_structure": "a measured one from the Crystallography Open Database"}, "ground_state": {"method": "r²SCAN+rVV10", "program": "dft", "energy_above_hull_meV_per_atom": 0, "magnetic_order": "none"}, "notes_on_the_results": {"notes": ["The bands are r²SCAN's, corrected by a fit to HSE06's own levels at 34 k-points. Near the edges the fit misses a point that is left out of it by about 5 meV, on average.", "The bands have a gap of 1.32 eV, against a gap of 1.02 eV in r²SCAN with spin–orbit coupling.", "Within 0.3 eV of their bottom, the conduction bands have minima at Γ (one valley) and at a point near k = (0.12, 0.98, −0.52) (2 valleys, 0.17 eV higher). Here k is in the reciprocal axes of the conventional cell. Valleys with a barrier of under 15 meV between them count as one. Where two bands cross, the interpolation can make the crossing look like a valley.", "The sums count the calculated bands' states within 1.2 eV of the band edges, with BoltzTraP2's limit on the Fermi function's argument (fd._FD_XMAX) set to 60. For the second set, our script finds the mean squared velocity at each energy in bins of 0.005 meV, on up to eight randomly shifted k-meshes.", "BoltzTraP2 interpolated the bands from 652 k-points that symmetry leaves distinct, and misses further points near the edges by about 2 meV. The crystal's lattice planes lie up to 8.7 Å apart, so each k-point near a band edge was put on a line of 16 across the zone, at right angles to those planes. As a check, the sums were repeated with lines of half as many, and with a Fourier series that is smoother from one line to the next, each time with other random shifts. That changes the given tables of Seebeck coefficients and conductivities by 2% or less, with a coefficient's size taken as at least 86 μV/K and at most 500.", "The undoped values hang on the gap, and the coefficient above all on the assumption that electrons and holes have the same relaxation time. At 600 and 900 K they hold only for a perfect crystal, since a real one's defects can outnumber so few carriers. At 300 K so few carriers cross the gap that they aren't given.", "The highest power factor is sought among the dopings of 10¹⁷ to 10²¹ per cm³ that give the coefficient the carriers' own sign, and leave the Fermi level within 0.5 eV of the gap. At 300 K its coefficient is under 100 μV/K in size, so the carriers' own conduction of heat would leave a poor thermoelectric.", "The remaining notes are on the crystal's structure and ground state.", "At its size, the gap in r²SCAN+rVV10 is typically 20 to 40% too narrow, by our tests, and can be under half the real one."]}, "run_times": {"this_property": ["r²SCAN single point (18 atoms, 3×3×3 k-mesh): 14 s on 4 vCPUs (AMD EPYC).", "r²SCAN single point (18 atoms, 80 k-points): 10 s on 16 vCPUs (AMD EPYC).", "r²SCAN single point with band energies, 4 runs (18 atoms, 3×3×3 k-mesh): from 8 s (bands at 15 k-points) to 19 s (bands at 71 k-points) on 16 vCPUs (AMD EPYC), summing to 46 s.", "r²SCAN+SOC single point with band energies, 8 runs (18 atoms, 3×3×3 k-mesh): from 13 s (bands at 4 k-points) to 68 s (bands at 49 k-points) on 16 vCPUs (AMD EPYC), summing to 6.2 min.", "Gaussian-process model of a hybrid's correction to the bands, 3 runs: 1 to 3 s each on 4 vCPUs (Intel Xeon), summing to 6 s.", "HSE06+SOC single point with band energies, 3 runs (18 atoms, 6 k-points, light settings): from 93 s (bands at 9 k-points) to 2.1 min (bands at 12 k-points) on 32 vCPUs (AMD EPYC), summing to 5.2 min.", "r²SCAN+SOC single point with band energies, 5 runs (18 atoms, 3×3×3 k-mesh): from 88 s to 4.0 min (both of those: bands at 76 k-points) on 16 vCPUs (Intel Xeon), summing to 13 min.", "BoltzTraP2, band interpolation and Boltzmann transport, 3 runs (18 atoms): from 14 s (15 bands, 508 irreducible k-points) to 16 s (16 bands, 652 irreducible k-points) on 4 vCPUs (AMD EPYC), summing to 44 s.", "BoltzTraP2, band interpolation and search for valleys (18 atoms, 16 bands, 279 irreducible k-points): 4 s on 4 vCPUs (AMD EPYC).", "Together these used 8.2 vCPU-hours."]}}